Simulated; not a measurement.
{"formula": "MgTi3Zn4", "space_group": "Pmmm", "property": "surface energy and work function", "of": {"face": "(0 1 1)", "terminations": ["half a plane of MgZn, with TiZn at 0.98 Å beneath it as cut", "half a plane of MgZn, with TiZn at 0.98 Å beneath it as cut"]}, "method": {"name": "r²SCAN on a slab", "program": "dft", "known_error": "In our r²SCAN tests on four faces of Fe and Ni, work functions were 0.25 to 1.0 eV too low, and Fe's mean surface energy matched measurement; other magnets' are untested."}, "notes": ["The slab was started in the crystal's magnetic order, and no other was tried at the face.", "The surface stress is rough: in our test on one face of a metal, it went from 0.8 to 1.9 N/m with the mesh and the thickness.", "The moments are sizes, for each element's outermost atoms, however deep those lie. Each is within a sphere whose radius is about 0.4 of its atom's shortest bond, so a change in that bond at the face changes the value by that alone.", "The cut leaves half of one plane on each side, and a face that ends in a whole plane can have very different values.", "The cut breaks 25.0 Ti–Zn (2.71 to 2.73 Å), 12.5 Mg–Zn (2.73 to 2.76 Å), 12.5 Zn–Zn (3.07 to 3.12 Å), 6.2 Mg–Ti (3.12 Å) and 6.2 Ti–Ti (3.08 Å) bonds per nm², for the two new faces together.", "The slab's two sides end in the same planes, but their atoms may lie differently, so its energy and stress are their means, and any pair of numbers has one for each.", "The slab is bare and stoichiometric. A learned potential (PET-OMat) chose its cut and starting positions, from which r²SCAN relaxed it, with its middle held. A reconstruction may have been missed, and no other thickness was tried.", "The remaining notes are on the crystal's structure and ground state.", "r²SCAN can give a metal moments that are too large, or that the real one lacks, and can choose the wrong order."], "structure": {"cell": {"a": 3.266, "b": 4.37, "c": 8.774}, "sites": [["Mg", "1a", 0, 0, 0], ["Ti", "1c", 0, 0, 0.5], ["Ti", "2r", 0, 0.5, 0.2533], ["Zn", "1f", 0.5, 0.5, 0], ["Zn", "1h", 0.5, 0.5, 0.5], ["Zn", "2s", 0.5, 0, 0.2537]], "relaxed_in": "r²SCAN", "starting_structure": "a calculated one from the Alexandria database", "slab": {"atoms": 48, "thickness_A": 11.7, "surface_cell": {"a": 3.27, "b": 19.6, "gamma": 90.0}}}, "values": {"mean_surface_energy_J_per_m2": 1.73, "work_function_eV": [3.93, 3.92], "mean_tensile_surface_stress_averaged_over_directions_N_per_m": 2.1, "outer_atoms_move_out_from_slab_middle_A": [{"Mg": 0.04, "Zn": 0.0}, {"Mg": 0.09, "Zn": 0.01}], "moment_within_spheres_of_topmost_atoms_μB": [{"Ti": 1.29}, {"Ti": {"least": 1.15, "greatest": 1.45}}], "their_moment_within_spheres_in_the_crystal_μB": [{"Ti": 0.61}, {"Ti": 0.61}]}, "ground_state": {"method": "r²SCAN", "program": "dft", "energy_above_hull_meV_per_atom": 53, "magnetic_order": "antiferromagnetic"}, "notes_on_the_results": {"notes": ["Another cut of this face gives 1.72 J/m², as the mean of its two sides."]}, "run_times": {"this_property": ["The learned potential PET-OMat, first guess at the structure, which DFT may not use (16 atoms): 10 s on 4 vCPUs (Intel Xeon).", "The learned potential PET-OMat, screening and relaxations of candidate slabs, 3 runs (at most 96 atoms): from 43 s (1 face) to 3.5 min (12 faces) on 16 vCPUs (AMD EPYC), summing to 5.2 min.", "r²SCAN relaxation in a fixed cell, 4 runs (spin-polarised, cell with vacuum): from 77 s (32 atoms, 60 k-points, 5 steps) to 13 min (48 atoms, 24 k-points, 6 steps) on 16 vCPUs, summing to 26 min.", "r²SCAN single point, 7 runs (spin-polarised): from 43 s (16 atoms, 952 k-points) to 6.3 min (48 atoms, 51 k-points, cell with vacuum) on 16 vCPUs, summing to 15 min.", "Together these used 12 vCPU-hours.", "These runs were for 4 cuts of its faces together."]}}